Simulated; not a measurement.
{"formula": "AgAu6Sn", "space_group": "P-6m2", "property": "Mössbauer parameters", "of": {"nucleus": "197Au"}, "method": {"name": "r²SCAN", "program": "dft", "known_error": "Those of linear gold(I) were 11 to 38% too small, and those of square-planar gold(III) up to 1.9 mm/s off, most of all where the measured one is near zero."}, "notes": ["Spin–orbit coupling is left out, which can move the gradients at and beside Au and Sn. In our tests it moved some heavy elements' by next to nothing, and Bi's in Bi₂Se₃ by over half."], "caution": "Some of these results are doubtful; see the notes after them.", "structure": {"cell": {"a": 5.838, "c": 4.916}, "sites": [["Ag", "1a", 0, 0, 0], ["Au", "3j", 0.5015, 0.4985, 0], ["Au", "3k", 0.8342, 0.1658, 0.5], ["Sn", "1d", "1/3", "2/3", 0.5]], "relaxed_in": "r²SCAN", "starting_structure": "a calculated one from the Alexandria database"}, "values": {"sites": {"Au1": {"isomer_shift_mm_per_s": null, "quadrupole_splitting_mm_per_s": -0.49, "Vzz_1e21_V_per_m2": -4.31, "asymmetry": 0.63, "Vzz_axis": "at right angles to c"}, "Au2": {"isomer_shift_mm_per_s": null, "quadrupole_splitting_mm_per_s": -0.89, "Vzz_1e21_V_per_m2": -7.99, "asymmetry": 0.58, "Vzz_axis": "at right angles to c"}}}, "ground_state": {"method": "r²SCAN", "program": "dft", "energy_above_hull_meV_per_atom": 31, "magnetic_order": "none"}, "notes_on_the_results": {"notes": ["The parameters are for atoms at rest. Velocities are for the γ ray of 77.3 keV. The splitting has the sign of eQVzz, for the ground level's tabulated quadrupole moment Q of +547 mb (Stone, IAEA, INDC(NDS)-0833, 2021). A site's number counts its element's sites in the structure's order.", "At Au1 the isomer shift comes out as +0.09 mm/s.", "At Au2 the isomer shift comes out as −0.11 mm/s.", "At Au2, a coarser mesh of k-points changes the quadrupole splitting by 0.07 mm/s.", "By Löwdin's projections in the DFT code, Au1's d orbitals hold 9.76 electrons, and dxy + dx²−y² − (dxz + dyz)/2 − dz² is +0.01, with z along the axis of Vzz; Au2's d orbitals hold 9.75 electrons, and dxy + dx²−y² − (dxz + dyz)/2 − dz² is −0.02, with z along the axis of Vzz. These counts move charge from anions to cations, so they compare only between sites with like neighbours, and to about 0.03 electron. A positive imbalance makes Vzz more positive, but uneven p orbitals, which aren't counted, often outweigh it.", "The isomer shift is against a source in Pt, from the density at the nucleus by a straight line that is fitted to the measured shifts of 12 sites. It misses those by nearly a fifth of their range, so the shift isn't given as a value."]}, "run_times": {"this_property": ["r²SCAN single point with electric field gradients (8 atoms, 3,332 k-points): 2.0 min on 4 vCPUs (Intel Xeon).", "r²SCAN single point with electric field gradients on a coarser k-mesh as a check (8 atoms, 1,573 k-points): 63 s on 4 vCPUs (Intel Xeon).", "r²SCAN single point (8 atoms, 810 k-points): 31 s on 4 vCPUs (AMD EPYC).", "Together these used 14 vCPU-minutes."]}}